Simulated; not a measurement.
{"formula": "TiO2", "space_group": "I4/m", "property": "effective masses", "method": {"name": "r²SCAN without spin–orbit coupling or phonons, as the bare bands' conductivity masses, averaged over each edge's carriers at 300 K", "program": "The DFT code and BoltzTraP2 26.3.1", "known_error": "In our tests against HSE06 with spin–orbit coupling, r²SCAN's mean masses were 8% off for the electrons of 12 semiconductors and 13% off for the holes of nine, which were mostly too light."}, "notes": ["A carrier's mass is the harmonic mean over directions.", "The distance to the next band is the least at one k-point, among the states within 0.1 eV of the edge.", "Coordinates of k are in the reciprocal axes of the conventional cell.", "The remaining notes are on the crystal's structure and ground state.", "In a wide-gap oxide of Ti, V, Nb, Ta, Mo or W, the gap in r²SCAN is typically 0 to 15% below the measured edge of absorption, by our tests."], "values": {"electron_mass_mₑ": 1.9, "electron_masses_by_direction_mₑ": {"in the ab plane": 1.9, "along c": 1.9}, "electron_density_of_states_mass_mₑ": 2.8, "effective_density_of_conduction_states_at_300_K_per_cm3": 1.2e+20, "conduction_bottom_at": "near k = (1, 0, 0.21)", "distance_to_the_next_conduction_band_eV": 0.28, "hole_mass_mₑ": 2.9, "hole_masses_by_direction_mₑ": {"in the ab plane": 2.5, "along c": 4.5}, "hole_density_of_states_mass_mₑ": 7.9, "effective_density_of_valence_states_at_300_K_per_cm3": 5.5e+20, "valence_top_at": "near k = (0.36, 0.39, 0)", "distance_to_the_next_valence_band_eV": 0.08}, "measured": ["Measured on TiO2 (anatase, I41/amd): electron mass 1 m_e (smallest effective mass, slightly oxygen-deficient).", "Measured on TiO2 (anatase, I41/amd): electron mass 1 m_e (single crystal).", "Measured on TiO2 (anatase, I41/amd): electron mass 1 m_e (approximate).", "Measured on TiO2 (anatase, I41/amd): hole mass 0.8 m_e.", "Measured on TiO2 (anatase, I41/amd): hole mass 0.8 m_e (298 K)."], "structure": {"cell": {"a": 10.196, "c": 2.959}, "sites": [["Ti", "8h", 0.1413, 0.325, 0], ["O", "8h", 0.0419, 0.6632, 0], ["O", "8h", 0.291, 0.6561, 0]], "relaxed_in": "r²SCAN", "starting_structure": "a calculated one from the Open Quantum Materials Database"}, "ground_state": {"method": "r²SCAN", "program": "dft", "energy_above_hull_meV_per_atom": 65, "magnetic_order": "none"}, "notes_on_the_results": {"notes": ["The remaining notes are on the crystal's structure and ground state.", "The crystal lies 65 meV per atom above another structure of this formula, a measured one (COD 7206075) in space group I4_1/amd.", "Another structure of this formula, a measured one (COD 9001681) in space group P4_2/mnm, lies 51 meV per atom below the crystal."]}, "run_times": {"this_property": ["r²SCAN single point with band energies, 2 runs (12 atoms, 81 k-points): 9 s (bands at 1 k-point) and 15 s (bands at 53 k-points) on 4 vCPUs (Intel Xeon).", "r²SCAN single point with band energies, 4 runs (12 atoms, 81 k-points): from 4 s (bands at 263 k-points) to 9 s (bands at 320 k-points) on 16 vCPUs (AMD EPYC), summing to 25 s.", "BoltzTraP2, band interpolation and Boltzmann transport (12 atoms, 7 bands, 524 irreducible k-points): 8 s on 4 vCPUs (AMD EPYC).", "Together these used 8.8 vCPU-minutes."]}}